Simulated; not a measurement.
{"formula": "Ca3Mg7Pt4", "space_group": "C2/m", "property": "relaxed structure and formation energy", "method": {"name": "r²SCAN", "program": "our DFT code", "known_error": "On alloys and other crystals with few anions or none in our tests, it missed measured formation enthalpies by 0.05 eV per atom and volumes by 1.5% on average. Its competing phases and elements may have used any of our builds. Put on one zero, their energies agreed within 0.13 meV per atom in nine of ten, but about one magnetic run in fifty ended in another state."}, "notes": ["A learned potential took the relaxation's first steps, and DFT finished it. No distortion of lower symmetry was looked for, except any that an order of spins or orbitals brings, so the crystal may be unstable against one.", "The values with spin–orbit coupling rest on a further run, with no atom moved. All the others leave it out. In our tests on six compounds, our DFT code and VASP differed by 0.01 eV per atom on average in the coupling's effect on the formation energy.", "The hull is built from a list of measured and predicted phases of these elements, in the same method. Most of those were relaxed by a learned potential and then loosely by DFT, which in a few left the potential's cell as it was.", "In our tests the cohesive energies of 22 transition metals missed by 0.4 eV per atom on average, and a compound carries its elements' errors in proportion.", "The states at the Fermi level are averaged over about 0.1 eV.", "A label such as Ca1 counts that element's sites, in the structure's order.", "The formation energy is relative to fcc Ca, hcp Mg and fcc Pt.", "Our list of phases has no other structure of this formula, so none was compared."], "structure": {"cell": {"a": 16.298, "b": 4.309, "c": 10.359, "beta": 124.68}, "sites": [["Ca", "2a", 0, 0, 0], ["Ca", "4i", 0.3057, 0, 0.2904], ["Mg", "2c", 0, 0, 0.5], ["Mg", "4i", 0.1697, 0, 0.4257], ["Mg", "4i", 0.3152, 0, 0.9798], ["Mg", "4i", 0.4893, 0, 0.7178], ["Pt", "4i", 0.1081, 0, 0.8168], ["Pt", "4i", 0.3318, 0, 0.7307]], "relaxed_in": "r²SCAN", "before_relaxation": {"source": "a calculated one from the Alexandria database", "space_group": "C2/m", "cell": {"a": 16.435, "b": 4.319, "c": 10.447, "beta": 124.74}, "sites": [["Ca", "2a", 0, 0, 0], ["Ca", "4i", 0.306, 0, 0.2908], ["Mg", "2c", 0, 0, 0.5], ["Mg", "4i", 0.1702, 0, 0.4267], ["Mg", "4i", 0.3154, 0, 0.9798], ["Mg", "4i", 0.4891, 0, 0.7173], ["Pt", "4i", 0.1089, 0, 0.8167], ["Pt", "4i", 0.3325, 0, 0.7323]]}}, "values": {"formation_energy_eV_per_atom": -0.713, "energy_above_hull_meV_per_atom": 33, "cohesive_energy_eV_per_atom": 3.64, "band_gap_eV": 0.0, "states_at_fermi_level_per_eV_per_atom": 0.38, "unenhanced_sommerfeld_coefficient_mJ_per_K2_per_mol_of_atoms": 0.9, "density_g_per_cm3": 5.94, "volume_Å3_per_atom": 21.37, "magnetic_order": "none", "formation_energy_with_spin_orbit_eV_per_atom": -0.686, "band_gap_with_spin_orbit_eV": 0.0, "states_at_fermi_level_with_spin_orbit_per_eV_per_atom": 0.4, "dimensions_of_bonding": 3, "is_polar": false, "nearest_neighbours_Å": {"Mg–Pt": 2.64, "Ca–Pt": 3.03}, "neighbours": {"Ca1": "6 Pt (2 at 3.24 and 4 at 3.35 Å) and 10 Mg (4 at 3.55, 4 at 3.61 and 2 at 3.64 Å)", "Ca2": "4 Pt (2 at 3.03 and 2 at 3.10 Å) and 10 Mg at 3.18 to 3.67 Å", "Mg1": "2 Pt at 2.70 Å (180° apart), 6 Mg (4 at 3.20 and 2 at 3.27 Å) and 4 Ca at 3.40 Å [distorted cuboctahedron]", "Mg2": "3 Pt (2 at 2.69 and 1 at 2.73 Å), 5 Mg (2 at 3.03, 2 at 3.05 and 1 at 3.27 Å) and 4 Ca (1 at 3.23, 2 at 3.48 and 1 at 3.64 Å)", "Mg3": "4 Pt (1 at 2.74, 2 at 2.76 and 1 at 2.78 Å), 3 Mg (1 at 2.93 and 2 at 3.21 Å) and 5 Ca (2 at 3.18, 1 at 3.31 and 2 at 3.61 Å)", "Mg4": "3 Pt (1 at 2.64 and 2 at 2.68 Å), 5 Mg (1 at 2.93, 2 at 3.03 and 2 at 3.20 Å) and 4 Ca (1 at 3.39, 2 at 3.55 and 1 at 3.67 Å)", "Pt1": "6 Mg at 2.68 to 2.78 Å and 3 Ca (2 at 3.10 and 1 at 3.24 Å)", "Pt2": "5 Mg at 2.64 to 2.74 Å and 4 Ca (2 at 3.03 and 2 at 3.35 Å)"}, "lowest_mixture_of_other_formulas": [{"formula": "CaMgPt", "space_group": "Pnma", "share_of_atoms": 0.429, "formation_energy_eV_per_atom": -0.872, "structure_is_by_analogy": true}, {"formula": "Mg3Pt", "space_group": "P6_3cm", "share_of_atoms": 0.286, "formation_energy_eV_per_atom": -0.62, "structure_is_from": "the Materials Project"}, {"formula": "CaMg2Pt", "space_group": "Pnma", "share_of_atoms": 0.286, "formation_energy_eV_per_atom": -0.683, "structure_is_by_analogy": true}], "energy_above_that_mixture_meV_per_atom": 33}, "notes_on_the_results": {"notes": ["The relaxed crystal is itself among the listed phases, one from Alexandria.", "No moments survive from a start with parallel spins."]}, "run_times": {"relaxation_and_ground_state": ["The learned potential PET-MAD, first guess at the structure, which DFT may not use (14 atoms): 14 s on 4 vCPUs (Intel Xeon).", "Our DFT code, r²SCAN single point, 4 runs (14 atoms): from 14 s (120 k-points, light settings) to 67 s (324 k-points) on 4 vCPUs, summing to 2.0 min.", "Our DFT code, r²SCAN relaxation, 2 runs (14 atoms): 12 s (135 k-points, 5 steps) and 29 s (324 k-points, 4 steps) on 16 vCPUs (AMD EPYC).", "Our DFT code, r²SCAN single point with band energies (14 atoms, 160 k-points, bands at 225 k-points): 25 s on 16 vCPUs (AMD EPYC).", "Our DFT code, r²SCAN single point with density of states (14 atoms, 81 k-points, 648-point k-mesh for the density of states): 3 s on one H100 GPU.", "Our DFT code, r²SCAN+SOC single point with density of states (14 atoms, 81 k-points, 648-point k-mesh for the density of states): 91 s on 16 vCPUs (Intel Xeon).", "Together these used 51 vCPU-minutes and 3 s of an H100."]}}